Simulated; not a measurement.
{"step": "cyclo[CH(O)CH2CH2CHCHCH2CH2CH]* + O* → cyclo[CCH(O)CH2CH2CHCHCH2CH2]* + OH*", "face": "Ir(111)", "about": "Part of a network of reactions for the thermal atomic layer deposition of Ir on itself. The slab was cut from the crystal at rev-vdW-DF2's lattice (a = 3.859 Å), and is 11.1 Å thick, with its lowest 67% of atoms held. In rev-vdW-DF2's tests of this slab with Cl, CO and an adatom, a finer k-mesh than the energies' moved an energy of adsorption by up to 0.02 eV (1.0%), a wider cell (where the site was the same) by 0.05 eV (2.3%), and more held layers by 0.06 eV (2.9%), where the percentages are of those energies' mean size.", "method": "Plane-wave PAW DFT in our DFT code. rev-vdW-DF2 made the structures and vibrations, from starts that learned potentials proposed, and r²SCAN+rVV10, optB88-vdW and RPBE are single points on those structures. optB88-vdW is close kin to rev-vdW-DF2, so their agreement shows little, and RPBE has no dispersion, so it binds large fragments too weakly. A star marks what is adsorbed. Each fragment is alone in its cell on a clean face, where a film that grows is crowded and rough. Energies are electronic, with no zero-point energy unless they say so. The slab is Ir150, with its lowest 100 atoms held, in a cell of 1.61 nm² by 30 Å, with a dipole correction. Its k-mesh is 2×2 shifted for structures and 3×3 shifted for energies, which are extrapolated from a Gaussian smearing of 0.2 eV. Each energy had a search for lower electronic states. rev-vdW-DF2's also tested for a magnet, and the other methods have spin only where it found one. Wavenumbers are with the slab held still, so by the reduced mass the stretch of a bond to one of its atoms is too low, by up to about half where that atom is much the lighter. Reactants and products are each at their lowest found, and apart, from runs that aren't among those timed here. Atoms count as bonded within 1.22 times the sum of their covalent radii plus 0.1 Å, and hollows of different stacking aren't told apart.", "search": "The learned potential PET-MAD began 18 scans and 40 guesses with the bonds half made, and refined the lowest, which it also tried at 24 other places. Another learned potential climbed from 32 copies of the lowest tops. DFT tried 3 of the lowest paths, and a lower one may exist. Moves between sites and conformers are taken to be faster than the step. One calculator jumped between all these structures, which is the likely cause of any warning on its trajectory's energy.", "known_errors": ["Against 15 barriers of small molecules on Ru, Rh, Ir and NiAl, derived from measurements (three are those of functionals that match molecular beams, one of them RPBE), the mean absolute error was 0.41 eV (46% of the mean size) in rev-vdW-DF2, 0.50 (55%) in r²SCAN+rVV10, 0.35 (39%) in optB88-vdW and 0.16 (18%) in RPBE. On average rev-vdW-DF2 put the 7 from the gas 0.56 eV (77%) too low, the 5 splittings on the surface 0.29 eV (31%) too low and the 3 recombinations 0.28 eV (22%) too high. In rev-vdW-DF2, 29 differences between them of over 0.2 eV (0.87 on average) were 58% off, and 86% had the right sign. So rev-vdW-DF2 missed our pass mark (0.2 eV and 25%, with differences under 50% off and 85% right in sign). RPBE met it. Trends between faces are barely tested. No measured case had a halogen, a precursor or a large ligand, or was on Mo or a silicide.", "A random 162 steps were searched again on PET-MAD alone, about three times as hard and from another seed. In rev-vdW-DF2 its top was over 0.1 eV lower (about 14% of a typical barrier) in 24, and that much higher in 11. Only 10 of the lower ones were converged saddles that lead to the products, and those were at most 0.5 eV lower.", "As a test of the program alone, VASP made r²SCAN+rVV10 single points on the same structures for 1099 steps of smaller fragments without spin. Its barriers differed from our DFT code's by a mean 0.004 eV (0.6% of their mean size), and by at most 0.03."], "outcome": "The top is a saddle that was converged on DFT's forces, with a negative curvature along its mode. DFT relaxations from its two sides gave the structures before and after it. Those could stop at 0.05 eV/Å, so either may be a shelf and no true minimum.", "top_above_the_reactants_eV": {"rev-vdW-DF2": 1.06, "r²SCAN+rVV10": 1.21, "optB88-vdW": 1.04, "RPBE": 0.96, "range": "0.25 eV, 23% of their mean size (0.17 eV without RPBE)"}, "reaction_energy_eV": {"rev-vdW-DF2": -0.27, "r²SCAN+rVV10": -0.35, "optB88-vdW": -0.16, "RPBE": -0.24, "range": "0.19 eV, 75% of their mean size (0.19 eV without RPBE)", "signs": "agree"}, "rates": {"about": "By transition-state theory, at kT/h over the highest in free energy of the top and the two sides, with no tunnelling, diffusion or count of equivalent paths. Where two fragments meet, a constant is per site, and is to be multiplied by both coverages. The adsorbate's atoms vibrate harmonically on a rigid slab, with imaginary modes and those under 50 cm⁻¹ raised to that, which understates the entropy of what is loosely bound.", "°C": [200, 300, 400], "forward": {"rev-vdW-DF2_zero_point_change_to_the_top_eV": -0.08, "rev-vdW-DF2_prefactor_over_the_top_at_300_°C_per_s": "1.7e+13", "log10_rate_constant_per_s": {"rev-vdW-DF2": [2.7, 4.6, 6.0], "r²SCAN+rVV10": [1.1, 3.3, 4.8], "optB88-vdW": [2.9, 4.7, 6.1], "RPBE": [3.7, 5.4, 6.7], "range": [2.6, 2.1, 1.9], "range_without_RPBE": [1.8, 1.4, 1.3]}}, "backward": {"rev-vdW-DF2_zero_point_change_to_the_top_eV": -0.07, "rev-vdW-DF2_prefactor_over_the_top_at_300_°C_per_s": "1.3e+13", "log10_rate_constant_per_s": {"rev-vdW-DF2": [-0.3, 2.1, 3.7], "r²SCAN+rVV10": [-2.8, 0.0, 2.0], "optB88-vdW": [1.0, 3.2, 4.7], "RPBE": [1.0, 3.2, 4.7], "range": [3.8, 3.2, 2.7], "range_without_RPBE": [3.8, 3.2, 2.7]}}}, "in_rev-vdW-DF2": {"apart": {"cyclo[CH(O)CH2CH2CHCHCH2CH2CH]*": "O to 1 Ir; C to 1 Ir (×3)", "O*": "O to 3 Ir", "OH*": "O to 2 Ir", "cyclo[CCH(O)CH2CH2CHCHCH2CH2]*": "O to 1 Ir; C to 2 Ir (×2); H to 1 Ir (×2); C to 1 Ir"}, "along_the_path": {"before": {"eV_against_the_top_on_the_structures_mesh": -0.82, "parting_C4–H5_Å": 1.1, "forming_H5–O22_Å": 2.04, "bonded": "O to 1 Ir; C to 1 Ir (×3); O to 3 Ir"}, "top": {"eV_against_the_top_on_the_structures_mesh": 0.0, "parting_C4–H5_Å": 1.32, "forming_H5–O22_Å": 1.27, "bonded": "O to 1 Ir; C to 1 Ir (×3); O to 2 Ir"}, "after": {"eV_against_the_top_on_the_structures_mesh": -0.57, "parting_C4–H5_Å": 2.24, "forming_H5–O22_Å": 0.98, "bonded": "O to 1 Ir; C to 1 Ir (×3); O to 2 Ir"}}, "at_the_top": {"bonds_to_the_slab_Å": {"O1–Ir(s)": [1.96], "C4–Ir(s)": [2.02], "C12–Ir(s)": [2.16], "C14–Ir(s)": [2.19], "O22–Ir(s)": [2.08, 2.09]}, "own_bonds_Å": {"O1–C2": 1.41, "C2–C4": 1.52, "C4–H5": 1.32, "C4–C6": 1.51, "C6–C9": 1.55, "C9–C12": 1.52, "C12–C14": 1.51, "C14–C16": 1.53, "C2–C19": 1.54, "C16–C19": 1.53}, "bader_charge_e": -1.07, "bader_charges_e": {"O1": -0.92, "C2": 0.51, "C4": -0.26, "C6": 0.03, "C9": 0.05, "C12": -0.09, "C14": -0.11, "C16": 0.04, "C19": 0.05, "O22": -0.81}, "work_function_eV": {"clean": 5.75, "with_it": 4.94}, "d_band_centre_of_the_bonded_atoms_when_clean_eV": -2.13, "largest_move_of_a_slab_atom_Å": 0.14, "wavenumbers_cm-1": "1388i 90 116 138 154 202 252 265 279 289 306 336 365 398 449 482 516 523 562 620 646 684 744 763 808 818 853 909 936 955 989 1008 1020 1041 1080 1109 1118 1152 1155 1178 1184 1207 1216 1236 1240 1254 1266 1302 1321 1325 1342 1397 1406 1411 1441 2701 2777 2828 2878 2893 2906 2913 2953 2954 2959 2999", "structure_Å": "O1 0.00 0.00 2.05; C2 0.55 1.03 2.83; H3 -0.29 1.42 3.45; C4 1.12 2.25 2.11; H5 0.03 2.99 1.97; C6 1.98 3.17 2.94; H7 1.99 4.16 2.44; H8 1.50 3.34 3.93; C9 3.44 2.72 3.16; H10 4.08 3.62 3.17; H11 3.53 2.27 4.17; C12 4.06 1.72 2.19; H13 5.14 1.72 2.40; C14 3.57 0.29 2.13; H15 4.48 -0.34 2.08; C16 2.72 -0.35 3.24; H17 2.40 -1.34 2.87; H18 3.41 -0.57 4.08; C19 1.52 0.38 3.84; H20 1.83 1.15 4.56; H21 0.93 -0.36 4.41; O22 -0.98 3.64 1.56; Ir(s) -0.01 -0.07 0.08; Ir(s) 1.39 2.27 0.11; Ir(s) 4.12 2.29 0.11; Ir(s) 2.80 -0.08 0.12; Ir(s) -1.40 2.31 0.00; Ir(s) -0.01 4.66 0.03"}}, "notes": ["Whatever has over nine atoms other than H is in a wider cell than the rest. Each energy is taken against its own cell's clean slab."], "run_times": ["a search for a fragment's poses with the learned potential PET-MAD (171 atoms): 1,151 s on 16 vCPUs (AMD EPYC).", "a search for a step's saddles with the learned potential PET-MAD (172 atoms): 3,439 s on 16 vCPUs (AMD EPYC).", "rev-vdW-DF2 search for a saddle and its ends in our DFT code, with the learned potential PET-MAD choosing the steps, 2 runs (172 atoms): 2,318 to 2,826 s each on 16 vCPUs (AMD EPYC).", "rev-vdW-DF2 relaxation of a slab in our DFT code (150 atoms): 177 s on 16 vCPUs (AMD EPYC).", "a run of our DFT code that needed more memory, 2 runs (150 to 172 atoms): 260 to 423 s each on 16 vCPUs (AMD EPYC).", "rev-vdW-DF2 single point on a slab in our DFT code, with a search for lower electronic states, 2 runs (150 to 172 atoms): 962 to 1,186 s each on 32 vCPUs (AMD EPYC).", "r²SCAN+rVV10 single point on a slab in our DFT code, with a search for lower electronic states, 2 runs (150 to 172 atoms): 475 to 994 s each on 16 vCPUs (AMD EPYC).", "optB88-vdW single point on a slab in our DFT code, with a search for lower electronic states, 2 runs (150 to 172 atoms): 189 to 407 s each on 16 vCPUs (AMD EPYC).", "RPBE single point on a slab in our DFT code, with a search for lower electronic states, 2 runs (150 to 172 atoms): 123 to 379 s each on 16 vCPUs (AMD EPYC).", "rev-vdW-DF2 single point on a slab in our DFT code, with a search for lower electronic states (150 atoms): 111 s on 16 vCPUs (AMD EPYC).", "searches for saddles and their ends with a learned potential, and not DFT (172 atoms): 19 s on one shared H100.", "rev-vdW-DF2 force constants of an adsorbate by finite differences in our DFT code, 4 runs (172 atoms): 2,571 to 4,114 s each on 16 vCPUs (AMD EPYC, Intel Xeon)."]}